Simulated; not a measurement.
{"series": "Capture at the levels of Rh_Si in silicon", "what_changes": "the charge", "about": "These values are gathered from the members' own records, and the series may have further members that aren't given here. A pair of members is compared in the methods that have both. The methods disagree on it if two put it in opposite orders, each by more than any stated margin, and it's otherwise too close to tell if one is within that margin. Signs are counted likewise. A percentage is null where the mean size is within the margin. Agreement between methods doesn't show that they're right.", "quantities": [{"quantity": "the level above the valence band, in eV", "methods_and_checks": ["DFT, in supercells of 120 to 224 sites, with the screened hybrid HSE06, r²SCAN with 1/ε∞ of exact exchange (DD-r²SCAN), the middle-range hybrid HISS and plain r²SCAN. Each has its own band edges and its own curves, along the line between the two charges' minima. A small v is a vacancy. HSE06's levels passed their lab check, missing 55 measured ones, mostly in Si, Ge and GaN, by 0.13 eV on average (10% of the gap), while HISS's and r²SCAN's failed it. HSE06's differences within a host missed by 0.14 eV, nearly their own mean size, its only three in oxides were about 0.4 eV too shallow, and no gate oxide or silicon nitride was checked."], "members": [{"member": "(+1/0)", "HSE06": 0.57, "DD-r²SCAN": 0.56, "HISS": 0.69, "r²SCAN": 0.42}, {"member": "(0/-1)", "note": "Its own record has further notes.", "HSE06": 0.88, "DD-r²SCAN": 0.91, "HISS": 1.08, "r²SCAN": 0.74}], "agreement": {"margin": 0.03, "all methods": {"on_each_member's_sign": {"agree": 2, "disagree": 0}, "on_each_pair's_order": {"disagree": 0}}, "DD-r²SCAN against HSE06": {"on_each_member's_sign": {"agree": 2, "disagree": 0}, "on_each_pair's_order": {"disagree": 0}, "mean_difference": 0.01, "mean_absolute_difference_as_percent_of_the_mean_size": 2.8, "mean_absolute_difference_in_changes_between_members_as_percent_of_their_mean_size": 12.9}, "HISS against HSE06": {"on_each_member's_sign": {"agree": 2, "disagree": 0}, "on_each_pair's_order": {"disagree": 0}, "mean_difference": 0.16, "mean_absolute_difference_as_percent_of_the_mean_size": 22.1, "mean_absolute_difference_in_changes_between_members_as_percent_of_their_mean_size": 25.8}, "r²SCAN against HSE06": {"on_each_member's_sign": {"agree": 2, "disagree": 0}, "on_each_pair's_order": {"disagree": 0}, "mean_difference": -0.145, "mean_absolute_difference_as_percent_of_the_mean_size": 20.0, "mean_absolute_difference_in_changes_between_members_as_percent_of_their_mean_size": 3.2}}}, {"quantity": "the mean of the two charges' relaxation energies, in eV", "methods_and_checks": ["DFT, in supercells of 120 to 224 sites, with the screened hybrid HSE06, r²SCAN with 1/ε∞ of exact exchange (DD-r²SCAN), the middle-range hybrid HISS and plain r²SCAN. Each has its own band edges and its own curves, along the line between the two charges' minima. A small v is a vacancy. These missed their lab check: 20 in HSE06, mostly in GaN, were too large by 0.17 eV on average (53% of their mean), as an offset and not a factor, though changes within a host were good to 28%."], "members": [{"member": "(+1/0)", "HSE06": 0.17, "DD-r²SCAN": 0.16, "r²SCAN": 0.11}, {"member": "(0/-1)", "note": "Its own record has further notes.", "DD-r²SCAN": 0.18, "HISS": 0.2, "r²SCAN": 0.15}]}, {"quantity": "the classical barrier to capturing an electron, in eV, where the level is in the gap and the curves give one under 2.5", "methods_and_checks": ["DFT, in supercells of 120 to 224 sites, with the screened hybrid HSE06, r²SCAN with 1/ε∞ of exact exchange (DD-r²SCAN), the middle-range hybrid HISS and plain r²SCAN. Each has its own band edges and its own curves, along the line between the two charges' minima. A small v is a vacancy. These missed their lab check: half of 16 in HSE06 were 0.12 to 2.3 eV where the measured activation energy is under 0.09, so a high one doesn't show that the real capture is slow."], "members": [{"member": "(+1/0)", "note": "HSE06's, DD-r²SCAN's and HISS's rest on an extended curve."}, {"member": "(0/-1)", "note": "Its own record has further notes. HSE06's, DD-r²SCAN's and HISS's rest on an extended curve.", "HSE06": 0.01, "DD-r²SCAN": 0.01, "HISS": 0.03, "r²SCAN": 0.02}]}, {"quantity": "the classical barrier to capturing a hole, in eV, where the level is in the gap and the curves give one under 2.5", "methods_and_checks": ["DFT, in supercells of 120 to 224 sites, with the screened hybrid HSE06, r²SCAN with 1/ε∞ of exact exchange (DD-r²SCAN), the middle-range hybrid HISS and plain r²SCAN. Each has its own band edges and its own curves, along the line between the two charges' minima. A small v is a vacancy. These missed their lab check: half of 16 in HSE06 were 0.12 to 2.3 eV where the measured activation energy is under 0.09, so a high one doesn't show that the real capture is slow."], "members": [{"member": "(+1/0)", "note": "r²SCAN's rests on an extended curve."}, {"member": "(0/-1)", "note": "Its own record has further notes. HSE06's is 0.8 to over 2.5, by where the extension begins. r²SCAN's rests on an extended curve. In HSE06 the range of the hole's barrier includes an extension from a point at which two orbitals seem to mix, which tends to be too high."}]}]}